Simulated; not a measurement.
{"formula": "PbO", "space_group": "P4/nmm", "property": "the electronic and static permittivities, Born charges and optical vibrations at Γ", "method": {"name": "the dielectric response, starting from the crystal as relaxed in HSE06", "program": "our DFT code", "run_in": "HSE06", "as_run": ["Our DFT code calculated the response to a field and the vibrations at Γ by perturbation theory in HSE06, for the relaxed crystal."], "by_quantity": ["birefringence: HSE06, of the electrons alone, at long wavelengths; in size", "refractive index: HSE06, of the electrons alone, at long wavelengths"], "in_general": "Perturbation theory gives the electronic permittivity and, except in most magnets, the Born charges. Where it can't take the ground state's functional, another stands in. Harmonic vibrations give the ions' part. Against measurements, r²SCAN's electronic permittivity was typically 5% off (HSE06's 2%), at worst 31% high or 66% low, and the top frequency 3%. Across 120 crystals, r²SCAN's static permittivity was typically 4% off below 20, and 21% above. Our DFT code gives the electrons' response and force constants. A repeat uses VASP. Our own scripts take slopes where runs give only forces or Berry phases, impose symmetry and sum rules, find the modes, and apply Gonze and Lee's formulas."}, "notes": ["Our DFT code calculated the response to a field and the vibrations at Γ by perturbation theory in HSE06, for the relaxed crystal."], "structure": {"origin_choice": 2, "cell": {"a": 3.98, "c": 5.628}, "sites": [["Pb", "2c", 0.25, 0.25, 0.2098], ["O", "2a", 0.75, 0.25, 0]], "relaxed_in": "HSE06", "starting_structure": "a measured one from the Crystallography Open Database"}, "values": {"electronic_permittivity": 4.89, "static_permittivity": 13.6, "refractive_index": 2.21, "birefringence": 0.071, "lowest_optical_vibration_at_Γ_in_cm⁻¹": 81, "highest_vibration_at_Γ_without_the_longitudinal_shift_in_cm⁻¹": 429, "highest_vibration_at_Γ_with_the_longitudinal_shift_in_cm⁻¹": 500}, "notes_on_the_results": {"notes": ["Electronic permittivity ε∞, with the ions held: 4.99 in the plane of a and b and 4.68 along c, with a mean of 4.89. Well below the gap and above the vibrations, the mean gives a refractive index of 2.210, and the birefringence is 0.071, with the lower index for a field along c.", "Born charges in e, as means over directions: Pb +2.75 (principal values +2.03, +3.11 and +3.11), O −2.75 (principal values −3.11, −3.11 and −2.03).", "Static permittivity, with the ions free and the cell held: 17.2 in the plane of a and b and 6.34 along c, with a mean of 13.6. Of the 8.70 that the ions add to the mean, 8.14 comes from the vibration at 242 cm⁻¹ (kinetic energy 93% O). The polar vibrations' mean frequency, weighted by what each adds and taken over inverse squares, is 248 cm⁻¹.", "Optical vibrations at Γ, without the longitudinal shift, in cm⁻¹: 81 (×2), 151, 242* (×2), 346, 412 (×2), 429*. Those marked * are infrared-active. The lowest one's kinetic energy is 100% Pb, and the highest one's 93% O. With the field that a long polar wave brings, the highest frequency in any direction is 500 cm⁻¹."]}, "run_times": {"this_calculation": ["Our DFT code, HSE06 DFPT Γ-point phonons with their ground state (4 atoms, 245 k-points): 2.4 min on 16 vCPUs (AMD EPYC).", "Our DFT code, HSE06 single point (4 atoms, 64 k-points): 16 s on 16 vCPUs (AMD EPYC).", "Our DFT code, HSE06 DFPT permittivity and Born charges with their ground state (4 atoms, 64 k-points, 64-point k-mesh for the field's response in a reduced basis, 768-point k-mesh for the sum of the electric susceptibility, 3×3×3 k-mesh for the exact exchange in that response): 4.5 min on 32 vCPUs (Intel Xeon).", "Together these used 3.1 vCPU-hours."]}}